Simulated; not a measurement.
{"formula": "WMo3Se4S4", "space_group": "P-6m2", "property": "band gap", "method": {"name": "HSE06, without phonons or spin–orbit coupling, but for the values that name the coupling", "program": "dft", "known_error": "In our tests on 27 semiconductors to which it gave under 1 eV, HSE06 missed the measured gap by 0.2 eV on average."}, "notes": ["The change that spin–orbit coupling makes to the gap is from HSE06 made self-consistent with it.", "In our tests on 16 gaps under 4 eV, HSE06 with the coupling was 0.2 eV narrower than measured on average, and it can be 1 eV narrower in an ionic crystal."], "caution": "The crystal's structure or ground state is in some doubt; see the notes after the results.", "values": {"band_gap_eV": 0.91, "gap_type": "direct", "valence_top_at": "K", "conduction_bottom_at": "K", "least_direct_gap_eV": 0.91, "band_gap_with_spin_orbit_eV": 0.61, "least_direct_gap_with_spin_orbit_eV": 0.61}, "structure": {"cell": {"a": 3.236, "c": 25.546}, "sites": [["W", "1a", 0, 0, 0], ["Mo", "1b", 0, 0, 0.5], ["Mo", "2h", "1/3", "2/3", 0.2501], ["Se", "2h", "1/3", "2/3", 0.0661], ["Se", "2h", "1/3", "2/3", 0.4342], ["S", "2g", 0, 0, 0.19], ["S", "2g", 0, 0, 0.3103]], "relaxed_in": "r²SCAN+rVV10", "starting_structure": "a calculated one from the Alexandria database"}, "ground_state": {"method": "r²SCAN+rVV10", "program": "dft", "energy_above_hull_meV_per_atom": 29, "band_gap_eV": 0.61, "band_gap_with_spin_orbit_eV": 0.44, "magnetic_order": "none"}, "notes_on_the_results": {"notes": ["The remaining notes are on the crystal's structure and ground state.", "The crystal's relaxation began in space group P3m1 with 12 atoms in the primitive cell, and ended within 0.03 Å of the higher symmetry of space group P-6m2.", "Another structure of this formula, one from the Materials Project in space group P3m1, lies 15 meV per atom below the crystal."]}, "run_times": {"this_property": ["HSE06 single point with band energies, 2 runs (12 atoms, bands at 1 k-point): 15 s (25 k-points) and 51 s (162 k-points) on 16 vCPUs (AMD EPYC).", "HSE06 single point (12 atoms, 162 k-points): 43 s on 16 vCPUs (AMD EPYC).", "HSE06+SOC single point with band energies (12 atoms, 25 k-points, bands at 1 k-point): 1.8 min on 16 vCPUs (AMD EPYC).", "Together these used 57 vCPU-minutes."]}}